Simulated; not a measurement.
{"formula": "ZrIrZnAl", "space_group": "F-43m", "property": "effective masses", "method": {"name": "r²SCAN without spin–orbit coupling or phonons, as the bare bands' conductivity masses, averaged over each edge's carriers at 300 K", "program": "The DFT code and BoltzTraP2 26.3.1"}, "notes": ["The distance to the next band is the least at one k-point, among the states within 0.1 eV of the edge.", "Spin–orbit coupling on its heavy atoms can change the masses markedly.", "Spin–orbit coupling splits a degenerate valence top, and in our tests on nine cubic crystals made the holes' density-of-states mass 1.8 times lighter.", "The remaining notes are on the crystal's structure and ground state.", "In an intermetallic compound, boride, carbide or silicide of a transition metal, the gap in r²SCAN can be too wide as well as too narrow."], "caution": "Some of these results are doubtful; see the notes after them.", "structure": {"cell": {"a": 6.339}, "sites": [["Zr", "4a", 0, 0, 0], ["Ir", "4c", 0.25, 0.25, 0.25], ["Zn", "4d", 0.75, 0.75, 0.75], ["Al", "4b", 0.5, 0.5, 0.5]], "relaxed_in": "r²SCAN", "starting_structure": "a calculated one from the Alexandria database"}, "values": {"electron_mass_mₑ": 0.82, "electron_density_of_states_mass_mₑ": 1.8, "effective_density_of_conduction_states_at_300_K_per_cm3": 6.2e+19, "conduction_bottom_at": "X", "distance_to_the_next_conduction_band_eV": 1.12, "hole_mass_mₑ": 0.67, "hole_density_of_states_mass_mₑ": 3.3, "effective_density_of_valence_states_at_300_K_per_cm3": 1.5e+20, "valence_top_at": "L", "distance_to_the_next_valence_band_eV": 0.0}, "ground_state": {"method": "r²SCAN", "program": "dft", "energy_above_hull_meV_per_atom": 75, "magnetic_order": "none"}, "notes_on_the_results": {"notes": ["Two bands meet at the valence top, to within 5 meV.", "The gap of these bands, 0.12 eV, is well under HSE06's with spin–orbit coupling, 0.42, so their edges may be other states than the real ones, or have other shapes."], "on_the_method": {"known_error": "These bands' gap is far from HSE06's, which our tests don't cover, and a light band's mass can then be off by a factor of two or more."}}, "run_times": {"this_property": ["r²SCAN single point with band energies, 6 runs (4 atoms, 7×7×7 k-mesh): from 5 s (bands at 35 k-points) to 15 s (bands at 320 k-points) on 4 vCPUs (AMD EPYC), summing to 57 s.", "BoltzTraP2, band interpolation and Boltzmann transport (4 atoms, 3 bands, 568 irreducible k-points): 34 s on 4 vCPUs (AMD EPYC).", "Together these used 6.1 vCPU-minutes."]}}